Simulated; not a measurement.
{"material": "amorphous SiO₂/largely crystalline HfO₂ with an oxide layer of 75% Ti and 25% Pr", "family": "dipole layers between amorphous silica and largely crystalline hafnia", "design": {"dopant": "Ti", "codopant": "Pr", "share": 25}, "added_cations_1e14_per_cm2": {"Pr": 1.81, "Ti": 5.44}, "method": "Learned potentials made this structure. NEP89 quenched the two films, and PET-MAD relaxed them, and then, with every mass set to 25 u, melted the middle of the stack at 5000 K, held it at 3200 K for 4.5 ps, cooled it to 1400 K in 9 ps and then to 100 K, and relaxed it. r²SCAN in our DFT code at 500 eV (PAW, Γ point, dipole correction) then relaxed it for up to 12 steps, towards 0.12 eV/Å. Atoms tagged 0 stayed where the potentials put them, and those tagged 2 moved as one body. The undoped stacks' and crystalline oxides' values were calculated beforehand in our DFT code, with the same PAW files. A threshold shift is the vacuum step of a blank, which is the same stack with a layer of HfO₂, less this stack's. The learned potential is poor for open 4f shells, so it melted La in place of Pr, and only the DFT relaxation tells the two apart. There Pr is trivalent, with its 4f electrons held in the core, so their levels are left out of the gap.", "check_against_measurements": "This method missed its check: for six elements, differences between mean shifts were 0.32 V off, where 0.25 was allowed and predicting no change gives 0.44. That supports a large change's direction, and not its size. The other quantities are unchecked. No measured shift was compared for Pr. Measured with Ti alone, in other stacks: about +0.25 V for 1 nm of its oxide (Maeng et al., Applied Physics Letters 96, 082905, 2010).", "limits": "There is no silicon channel, gate metal or fixed charge, and the layer was put at the interface by hand. The potentials have no explicit long-range electrostatics. PET-MAD's energies favour large dipoles more than r²SCAN's do, so it probably exaggerates differences between layers. The slab's free faces can set its gap. The melt's height is fixed by an assumed volume for each oxide, which the added thickness mostly repeats.", "note": "This is one small glass. Its step scatters from glass to glass by 0.6 to 1.2 V, depending on the layer, so only the mean of many is a prediction. A state's shares are as our DFT code divides it among the atoms, and another division would give other shares.", "caution": "Some of these results are doubtful; see the notes after them.", "zero_of_the_shifts": "The blank only adds HfO₂ to HfO₂, which should shift nothing, yet its vacuum step lies 0.26 ± 0.05 V from that of the stack with no layer, for an unknown cause. So the zero of these shifts is unsure by about that much, and those from the blank were mostly more negative than the measured ones. This layer's mean shift is negative from the blank and positive from the stack with no layer, so the calculation doesn't show which way it moves a threshold.", "threshold_shift_of_all_cells_V": {"mean": -0.144, "standard_error": 0.068, "cells": 127, "mean_from_the_stack_with_no_layer": 0.122}, "r2SCAN": {"vacuum_step_hafnia_less_silica_eV": -1.053, "slab_gap_eV": 2.998, "highest_filled_state_shares": {"O": 0.95, "Si": 0.0, "Hf": 0.05, "Pr": 0.0, "Ti": 0.0}, "lowest_empty_state_shares": {"O": 0.19, "Si": 0.01, "Hf": 0.0, "Pr": 0.0, "Ti": 0.8}, "threshold_shift_V": -0.471, "largest_force_left_eV_per_angstrom": 0.475, "dopants": {"Pr": {"effective_coordination_number": 6.57, "oxygen_bond_angstrom": 2.455, "share_of_its_oxygens_on_Si": 0.43, "share_of_its_oxygens_on_Hf": 0.71}, "Ti": {"effective_coordination_number": 4.25, "oxygen_bond_angstrom": 1.871, "share_of_its_oxygens_on_Si": 0.29, "share_of_its_oxygens_on_Hf": 0.67}}, "Si_O_Si_bridges": 41, "oxygens_on_one_Si": 14, "O_O_bonds": 0}, "structure_from_the_learned_potentials": {"cell_angstrom": [10.5, 10.5, 29.0], "elements": "O Si Si O O O Si O O O O Si O Si Si O Si Si O O O Si Si O O O O O O O O O Si O O O Si Si O O O Si O O O O Si O Si O Si O O O O Si O O Si Si O O Si Si O O Si O Si O O O Hf O O Hf O O Hf O O O Hf Hf Hf O O Hf O O Hf O O Hf O O O Hf O O O O O O Hf Hf O O O O O O O O O O O Hf Hf O O O O O O Hf Hf O O Hf O O Hf Hf Hf O O O O Hf O Hf Hf Hf O O Pr O O Ti O O O O O Ti O O O Ti Ti O O Ti Pr Ti O", "tags": "11011110011110101111101110110111100101000000001100000110011111001001000012212211222112212211122211111112211121121222122111212212221122222111122111111111111111111111111", "positions_angstrom": [[1.252, 2.592, 9.927], [2.078, 8.248, 9.384], [0.545, 3.571, 8.827], [0.184, 2.342, 12.724], [9.923, 4.265, 9.966], [8.298, 3.046, 11.832], [2.665, 0.591, 13.034], [4.433, 6.752, 5.24], [5.133, 9.379, 5.736], [5.52, 7.13, 10.863], [4.789, 5.346, 9.426], [9.152, 6.952, 11.133], [6.899, 0.596, 12.736], [8.955, 9.348, 6.877], [5.528, 0.605, 11.866], [5.259, 4.156, 5.296], [8.487, 9.73, 15.697], [10.422, 0.983, 16.86], [7.989, 8.664, 16.768], [5.49, 1.306, 10.399], [8.45, 8.346, 11.546], [8.358, 6.497, 8.131], [4.481, 8.34, 11.132], [5.952, 2.763, 15.118], [4.206, 0.98, 12.671], [4.256, 7.725, 7.678], [9.115, 6.78, 9.534], [8.115, 5.671, 11.546], [6.817, 6.023, 8.054], [5.547, 9.485, 11.615], [10.379, 6.569, 12.035], [8.222, 3.584, 17.095], [6.367, 0.732, 9.16], [9.848, 2.943, 7.853], [9.446, 10.3, 8.091], [3.564, 8.887, 9.901], [4.066, 5.213, 5.674], [0.591, 1.71, 11.198], [5.896, 3.523, 7.707], [5.955, 1.586, 5.781], [10.474, 4.151, 5.564], [6.244, 3.152, 6.161], [1.408, 8.662, 7.914], [2.59, 8.597, 5.673], [10.284, 9.016, 5.952], [8.441, 7.936, 7.451], [8.49, 4.158, 10.755], [9.802, 0.974, 10.493], [6.064, 0.06, 6.395], [7.864, 3.404, 5.974], [1.165, 8.214, 6.381], [2.559, 4.74, 5.227], [1.379, 4.453, 7.73], [7.663, 1.678, 8.751], [1.793, 0.729, 11.652], [1.242, 4.994, 6.178], [0.971, 6.608, 6.21], [2.502, 6.649, 9.246], [0.901, 2.526, 14.25], [8.745, 0.544, 9.327], [7.439, 10.113, 9.793], [7.167, 4.171, 9.831], [9.262, 3.897, 6.639], [3.867, 6.323, 8.467], [3.629, 7.955, 12.426], [5.434, 0.229, 7.895], [4.122, 8.143, 6.08], [1.173, 8.379, 10.68], [6.134, 4.733, 8.768], [9.126, 5.378, 7.28], [7.634, 10.082, 6.238], [3.843, 5.244, 7.274], [5.602, 0.963, 15.943], [5.543, 7.715, 21.956], [5.542, 10.438, 21.763], [3.673, 7.553, 18.366], [9.043, 7.714, 21.955], [7.295, 5.228, 23.718], [5.776, 4.936, 15.127], [2.787, 3.544, 18.795], [9.045, 10.438, 21.764], [0.292, 2.788, 23.768], [9.043, 3.936, 23.345], [7.078, 7.606, 18.242], [1.924, 0.136, 19.462], [3.792, 5.229, 23.718], [9.041, 2.464, 21.955], [3.65, 8.442, 14.812], [3.792, 8.037, 23.77], [7.292, 2.787, 23.773], [9.14, 10.489, 19.65], [7.169, 6.469, 20.106], [9.986, 6.228, 15.833], [9.044, 9.185, 23.346], [0.293, 8.037, 23.769], [0.294, 10.479, 23.72], [7.54, 9.202, 19.5], [1.653, 7.315, 12.449], [4.355, 6.518, 14.855], [7.654, 0.61, 15.585], [7.358, 1.267, 20.095], [2.967, 8.367, 16.649], [1.323, 0.868, 17.616], [0.292, 5.229, 23.718], [2.043, 3.935, 23.344], [2.548, 5.402, 14.606], [2.062, 6.24, 18.021], [9.179, 1.264, 17.939], [7.293, 10.478, 23.72], [3.857, 0.844, 19.962], [0.055, 9.321, 19.0], [9.045, 5.188, 21.76], [3.869, 4.321, 15.952], [2.044, 10.437, 21.763], [5.544, 5.189, 21.762], [5.544, 2.464, 21.957], [5.311, 8.887, 18.391], [5.544, 3.935, 23.345], [7.292, 6.6, 22.244], [2.376, 9.684, 13.724], [6.592, 7.551, 13.346], [7.598, 3.971, 19.676], [2.043, 2.463, 21.955], [0.21, 6.408, 20.162], [3.793, 2.788, 23.771], [3.793, 1.348, 22.246], [5.722, 5.076, 19.688], [7.294, 8.036, 23.772], [2.042, 5.188, 21.762], [2.043, 9.184, 23.346], [6.897, 6.203, 16.322], [8.81, 6.286, 18.165], [0.292, 6.599, 22.244], [5.544, 9.185, 23.346], [0.292, 1.349, 22.245], [2.042, 7.715, 21.953], [3.793, 10.479, 23.721], [2.671, 8.822, 19.411], [5.572, 3.53, 18.286], [1.791, 5.079, 19.616], [5.4, 6.365, 18.22], [7.292, 1.349, 22.246], [3.792, 6.6, 22.244], [5.734, 10.499, 19.533], [5.07, 9.8, 15.01], [10.054, 10.014, 16.159], [0.397, 7.757, 17.252], [2.457, 5.529, 12.684], [3.898, 1.563, 16.825], [3.914, 3.204, 17.451], [10.477, 4.103, 19.263], [7.84, 4.63, 14.651], [0.304, 1.123, 20.22], [6.304, 1.059, 17.868], [5.588, 4.901, 13.088], [7.476, 2.629, 18.38], [8.557, 9.23, 14.144], [1.099, 4.032, 14.679], [10.394, 1.905, 15.426], [7.394, 9.106, 12.785], [8.541, 5.351, 16.267], [2.291, 1.742, 14.12], [1.761, 7.246, 14.5], [6.344, 6.198, 12.199], [8.105, 2.465, 13.998], [9.222, 5.243, 19.713], [3.763, 6.085, 20.1]]}, "structure_after_r2SCAN": {"cell_angstrom": [10.5, 10.5, 29.0], "elements": "O Si Si O O O Si O O O O Si O Si Si O Si Si O O O Si Si O O O O O O O O O Si O O O Si Si O O O Si O O O O Si O Si O Si O O O O Si O O Si Si O O Si Si O O Si O Si O O O Hf O O Hf O O Hf O O O Hf Hf Hf O O Hf O O Hf O O Hf O O O Hf O O O O O O Hf Hf O O O O O O O O O O O Hf Hf O O O O O O Hf Hf O O Hf O O Hf Hf Hf O O O O Hf O Hf Hf Hf O O Pr O O Ti O O O O O Ti O O O Ti Ti O O Ti Pr Ti O", "tags": "11011110011110101111101110110111100101000000001100000110011111001001000012212211222112212211122211111112211121121222122111212212221122222111122111111111111111111111111", "positions_angstrom": [[1.323, 2.602, 9.844], [2.014, 8.223, 9.385], [0.545, 3.571, 8.827], [0.274, 2.534, 12.546], [9.963, 4.264, 9.976], [8.305, 3.04, 11.756], [2.548, 0.523, 12.806], [4.433, 6.752, 5.24], [5.133, 9.379, 5.736], [5.617, 7.338, 10.669], [4.798, 5.354, 9.443], [9.123, 6.989, 11.098], [6.714, 0.768, 12.649], [8.955, 9.348, 6.877], [5.352, 0.748, 11.78], [5.259, 4.156, 5.296], [8.467, 9.862, 15.348], [10.32, 1.152, 16.56], [8.103, 8.663, 16.334], [5.402, 1.424, 10.302], [8.23, 8.31, 11.366], [8.358, 6.497, 8.131], [4.405, 8.357, 11.041], [5.845, 2.95, 14.885], [4.014, 1.196, 12.535], [4.256, 7.725, 7.678], [9.179, 6.751, 9.506], [8.091, 5.686, 11.471], [6.817, 6.023, 8.054], [5.307, 9.619, 11.6], [10.228, 6.766, 12.188], [8.152, 3.678, 16.692], [6.335, 0.806, 9.134], [9.848, 2.943, 7.853], [9.446, 10.3, 8.091], [3.45, 8.944, 9.866], [4.066, 5.213, 5.674], [0.571, 1.789, 11.077], [5.896, 3.523, 7.707], [5.955, 1.586, 5.781], [10.474, 4.151, 5.564], [6.244, 3.152, 6.161], [1.408, 8.662, 7.914], [2.59, 8.597, 5.673], [10.284, 9.016, 5.952], [8.441, 7.936, 7.451], [8.499, 4.184, 10.722], [9.76, 1.094, 10.397], [6.064, 0.06, 6.395], [7.864, 3.404, 5.974], [1.165, 8.214, 6.381], [2.559, 4.74, 5.227], [1.379, 4.453, 7.73], [7.629, 1.694, 8.621], [1.66, 0.685, 11.47], [1.242, 4.994, 6.178], [0.971, 6.608, 6.21], [2.501, 6.641, 9.238], [0.876, 2.482, 14.102], [8.712, 0.609, 9.266], [7.406, 10.24, 9.863], [7.21, 4.143, 9.763], [9.262, 3.897, 6.639], [3.867, 6.323, 8.467], [3.626, 7.631, 12.23], [5.434, 0.229, 7.895], [4.122, 8.143, 6.08], [1.066, 8.309, 10.647], [6.134, 4.733, 8.768], [9.126, 5.378, 7.28], [7.634, 10.082, 6.238], [3.843, 5.244, 7.274], [5.482, 1.111, 15.62], [5.484, 7.915, 21.56], [5.483, 10.638, 21.367], [3.622, 7.785, 18.043], [8.984, 7.914, 21.559], [7.236, 5.428, 23.321], [5.591, 5.133, 15.002], [2.681, 3.68, 18.58], [8.986, 10.638, 21.367], [0.233, 2.988, 23.371], [8.984, 4.135, 22.948], [7.028, 7.717, 17.826], [1.887, 0.303, 19.092], [3.733, 5.429, 23.322], [8.982, 2.664, 21.559], [3.535, 8.559, 14.749], [3.733, 8.237, 23.374], [7.233, 2.987, 23.377], [9.112, 10.624, 19.288], [7.126, 6.644, 19.69], [10.347, 5.836, 15.656], [8.985, 9.384, 22.95], [0.234, 8.236, 23.373], [0.234, 10.679, 23.324], [7.518, 9.368, 19.052], [1.56, 7.457, 12.558], [4.148, 6.696, 15.034], [7.538, 0.67, 15.355], [7.302, 1.435, 19.71], [2.799, 8.816, 16.534], [1.237, 1.129, 17.273], [0.233, 5.429, 23.322], [1.984, 4.134, 22.948], [2.092, 5.602, 15.028], [2.041, 6.392, 17.51], [9.073, 1.406, 17.62], [7.234, 10.677, 23.324], [3.826, 1.063, 19.561], [0.09, 9.509, 18.64], [8.985, 5.388, 21.364], [3.77, 4.446, 15.888], [1.984, 10.637, 21.367], [5.484, 5.389, 21.366], [5.484, 2.664, 21.561], [5.297, 9.047, 17.957], [5.484, 4.135, 22.948], [7.233, 6.8, 21.848], [2.429, 9.492, 13.222], [6.482, 7.78, 13.271], [7.551, 4.157, 19.275], [1.984, 2.663, 21.559], [0.173, 6.613, 19.756], [3.734, 2.988, 23.374], [3.733, 1.548, 21.85], [5.653, 5.251, 19.31], [7.234, 8.236, 23.376], [1.983, 5.388, 21.365], [1.984, 9.384, 22.949], [6.916, 6.299, 16.079], [8.831, 6.478, 17.761], [0.233, 6.799, 21.847], [5.485, 9.385, 22.95], [0.232, 1.548, 21.849], [1.983, 7.915, 21.557], [3.734, 10.678, 23.325], [2.759, 9.014, 19.223], [5.494, 3.648, 18.018], [1.742, 5.3, 19.22], [5.319, 6.524, 17.855], [7.233, 1.549, 21.85], [3.733, 6.8, 21.848], [5.675, 10.64, 19.151], [4.944, 9.937, 14.741], [10.019, 10.172, 15.853], [0.282, 7.955, 16.843], [2.108, 5.665, 13.096], [3.804, 1.62, 16.551], [3.809, 3.241, 17.261], [10.433, 4.311, 18.856], [7.792, 4.851, 14.346], [0.258, 1.3, 19.831], [6.213, 1.231, 17.53], [5.439, 5.227, 12.988], [7.388, 2.756, 18.065], [8.574, 9.463, 13.772], [1.417, 3.77, 14.805], [10.136, 2.037, 15.133], [7.264, 9.264, 12.544], [8.583, 5.362, 15.926], [1.993, 1.33, 14.093], [1.538, 7.613, 14.625], [6.343, 6.414, 12.091], [8.004, 2.6, 13.907], [9.184, 5.444, 19.318], [3.676, 6.283, 19.705]]}, "notes_on_the_results": {"known_limit": "Where our DFT code holds a lanthanide's 4f shell in the core, it uses pslibrary's PAW files with an added f projector. That projector was set by agreement with VASP, so a repeat in VASP isn't wholly independent. "}, "run_times": ["melt and quench of 2 cells with the learned potential PET-MAD, 64 runs (167 atoms): 2,218 to 6,392 s each on 4 vCPUs (AMD EPYC, Intel Xeon).", "r²SCAN relaxation in our DFT code, 128 runs (167 atoms): 130 to 1,013 s each on 16 vCPUs (AMD EPYC, Intel Xeon).", "HSE06 single point in our DFT code, 4 runs (167 atoms): 500 to 757 s each on 16 vCPUs (AMD EPYC)."]}